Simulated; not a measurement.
{"formula": "Cu2AgAu3", "space_group": "P4/mmm", "property": "band gap", "method": {"name": "HSE06, without phonons or spin–orbit coupling", "program": "dft", "known_error": "In our tests HSE06 closed several narrow gaps, of up to 0.3 eV, and an optical one of 0.75 eV. A zero can also be false where the real crystal has a lower symmetry."}, "structure": {"cell": {"a": 2.878, "c": 11.208}, "sites": [["Cu", "2g", 0, 0, 0.3432], ["Ag", "1a", 0, 0, 0], ["Au", "1d", 0.5, 0.5, 0.5], ["Au", "2h", 0.5, 0.5, 0.1876]], "relaxed_in": "r²SCAN", "starting_structure": "a calculated one from the Alexandria database"}, "values": {"band_gap_eV": 0.0, "band_gap_with_spin_orbit_eV": null}, "ground_state": {"method": "r²SCAN", "program": "dft", "energy_above_hull_meV_per_atom": 0, "band_gap_eV": 0.0, "band_gap_with_spin_orbit_eV": 0.0, "magnetic_order": "none"}, "notes_on_the_results": {"notes": ["HSE06 with spin–orbit coupling wasn't run, since so plain a metal would have no gap with it either."]}, "run_times": {"this_property": ["HSE06 single point with band energies (6 atoms, 200 k-points, bands at 5 k-points): 18 s on 16 vCPUs (AMD EPYC)."]}}